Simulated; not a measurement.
{"formula": "Tl2ZnI4", "space_group": "P2_1", "property": "relaxed structure and formation energy", "method": {"name": "r²SCAN+rVV10", "program": "our DFT code", "known_error": "On compounds with a large volume per atom in our tests, it missed measured formation enthalpies by 0.06 eV per atom and volumes by 1.7% on average. Its competing phases and elements may have used any of our builds. Put on one zero, their energies agreed within 0.13 meV per atom in nine of ten, but about one magnetic run in fifty ended in another state."}, "notes": ["A learned potential took the relaxation's first steps, and DFT finished it. No distortion of lower symmetry was looked for, except any that an order of spins or orbitals brings, so the crystal may be unstable against one.", "The values with spin–orbit coupling rest on a further run, with no atom moved. All the others leave it out. In our tests on six compounds, our DFT code and VASP differed by 0.01 eV per atom on average in the coupling's effect on the formation energy.", "The hull is built from a list of measured and predicted phases of these elements, in the same method. Most of those were relaxed by a learned potential and then loosely by DFT, which in a few left the potential's cell as it was.", "Without spin–orbit coupling, which lowers free atoms of Tl, Pb, Bi and Po, the cohesive energy is too high.", "A label such as Tl1 counts that element's sites, in the structure's order.", "The formation energy is relative to hcp Tl, hcp Zn and solid I₂.", "Our list of phases has no other structure of this formula, so none was compared.", "Without spin–orbit coupling, the gap in r²SCAN+rVV10 of a halide of Tl or Pb is typically about 10% too narrow.", "With spin–orbit coupling a gap in r²SCAN+rVV10 is usually too narrow, so it needn't be nearer the real one than the gap without."], "values": {"formation_energy_eV_per_atom": -0.71, "energy_above_hull_meV_per_atom": 1, "cohesive_energy_eV_per_atom": 2.45, "band_gap_eV": 3.11, "gap_is_direct": false, "least_direct_gap_eV": 3.14, "density_g_per_cm3": 6.02, "volume_Å3_per_atom": 38.71, "magnetic_order": "none", "formation_energy_with_spin_orbit_eV_per_atom": -0.653, "band_gap_with_spin_orbit_eV": 2.57, "least_direct_gap_with_spin_orbit_eV": 2.65, "dimensions_of_bonding": 3, "is_polar": true, "nearest_neighbours_Å": {"Zn–I": 2.61, "Tl–I": 3.46}, "neighbours": {"Tl1 and Tl2": "7 I at 3.46 to 3.63 Å", "Zn": "4 I (3 at 2.61 and 1 at 2.63 Å) [ZnI₄ tetrahedron, angles 103 to 114°]", "I1 and I2": "1 Zn at 2.61 to 2.63 Å and 4 Tl at 3.48 to 3.60 Å", "I3 and I4": "1 Zn at 2.61 Å and 3 Tl at 3.46 to 3.63 Å"}, "lowest_mixture_of_other_formulas": [{"formula": "Tl4ZnI6", "space_group": "Ama2", "share_of_atoms": 0.786, "formation_energy_eV_per_atom": -0.722, "structure_is_by_analogy": true}, {"formula": "ZnI2", "space_group": "I4_1/acd", "share_of_atoms": 0.214, "formation_energy_eV_per_atom": -0.673, "structure_is_from": "the Materials Project"}], "energy_above_that_mixture_meV_per_atom": 1}, "measured": ["Measured at an unlisted temperature: a = 7.661 Å, b = 7.971 Å, c = 9.316 Å and β = 107.95° (Ammlung et al., Journal of Solid State Chemistry 29, 401, 1979; COD 1534571). The relaxed volume is 0.1% larger. In the measured cell, the relaxed fractional coordinates put every atom within 0.06 Å of its measured place.", "Measured: volume 38.66 Å³/atom (diffraction)."], "structure": {"cell": {"a": 7.706, "b": 8.009, "c": 9.214, "beta": 107.61}, "sites": [["Tl", "2a", 0.2321, 0, 0.0566], ["Tl", "2a", 0.2506, 0.9899, 0.5647], ["Zn", "2a", 0.2159, 0.5452, 0.8005], ["I", "2a", 0.0243, 0.2712, 0.7487], ["I", "2a", 0.0345, 0.2799, 0.2679], ["I", "2a", 0.4044, 0.576, 0.0864], ["I", "2a", 0.4123, 0.5689, 0.615]], "relaxed_in": "r²SCAN+rVV10", "before_relaxation": {"source": "a measured one from the Crystallography Open Database", "space_group": "P2_1", "cell": {"a": 7.661, "b": 7.971, "c": 9.316, "beta": 107.95}, "sites": [["Tl", "2a", 0.2269, 0, 0.0544], ["Tl", "2a", 0.2564, 0.9892, 0.5668], ["Zn", "2a", 0.2187, 0.54, 0.7976], ["I", "2a", 0.0182, 0.2661, 0.7438], ["I", "2a", 0.035, 0.2769, 0.2725], ["I", "2a", 0.4047, 0.5678, 0.0832], ["I", "2a", 0.4163, 0.5602, 0.6199]]}}, "notes_on_the_results": {"notes": ["Through its 7 I, Tl1 shares faces with 2 Tl, edges with 2 Tl and 3 Zn, and corners with 8 Tl and 1 Zn. Through its 7 I, Tl2 shares faces with 2 Tl, edges with 2 Tl and 2 Zn, and corners with 8 Tl and 3 Zn. Through its 4 I, Zn shares edges with 5 Tl, and corners with 4 Tl.", "The relaxed crystal is itself among the listed phases, one from the Materials Project, and the Materials Project or the COD lists a sample in its space group.", "No moments survive from a start with parallel spins.", "The band gap is indirect, from a point near k = (0.17, 0.08, 0.39) to Γ. The least direct gap lies at the zone-boundary point k = (0.5, 0, 0). Here k is in the reciprocal axes of the conventional cell."]}, "run_times": {"relaxation_and_ground_state": ["Our DFT code, r²SCAN+rVV10 single point (14 atoms, 3×3×3 k-mesh, spin-polarised): 14 s on 16 vCPUs (AMD EPYC).", "Our DFT code, r²SCAN+rVV10 single point (14 atoms, 18 k-points): 21 s on 4 vCPUs (AMD EPYC).", "Our DFT code, r²SCAN+rVV10 relaxation, 2 runs (14 atoms): 18 s (72 k-points, 2 steps) and 31 s (3×3×3 k-mesh, 7 steps) on 16 vCPUs (AMD EPYC).", "Our DFT code, r²SCAN+rVV10 single point with band energies, 3 runs (14 atoms, 3×3×3 k-mesh): from 16 s (bands at 15 k-points) to 35 s (bands at 50 k-points) on 16 vCPUs, summing to 81 s.", "Our DFT code, r²SCAN+rVV10+SOC single point with band energies, 2 runs (14 atoms, 18 k-points): 37 s (with a search for the band edges over many further k-points) and 40 s (bands at 11 k-points) on 16 vCPUs (AMD EPYC).", "Together these used 60 vCPU-minutes."]}}